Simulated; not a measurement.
{"formula": "Rb4OI2", "space_group": "I4/mmm", "property": "relaxed structure and formation energy", "method": {"name": "r²SCAN+rVV10", "program": "dft"}, "notes": ["A learned potential took the relaxation's first steps, and DFT finished it. No distortion of lower symmetry was looked for, except any that an order of spins or orbitals brings, so the crystal may be unstable against one.", "The values with spin–orbit coupling rest on a further run, with no atom moved. All the others leave it out.", "The hull is built from a list of measured and predicted phases of these elements, in the same method. Most of those were relaxed by a learned potential and then loosely by DFT, which in a few left the potential's cell as it was.", "A label such as Rb1 counts that element's sites, in the structure's order.", "The formation energy is relative to bcc Rb, O₂ molecules and solid I₂.", "Our list of phases has no other structure of this formula, so none was compared.", "The relaxed crystal is itself among the listed phases, one from the Materials Project.", "The gap in r²SCAN+rVV10 is typically 20 to 30% too narrow, by our tests."], "structure": {"cell": {"a": 5.489, "c": 18.059}, "sites": [["Rb", "4c", 0, 0.5, 0], ["Rb", "4e", 0, 0, 0.1486], ["O", "2a", 0, 0, 0], ["I", "4e", 0, 0, 0.3548]], "relaxed_in": "r²SCAN+rVV10", "before_relaxation": {"source": "a calculated one from the Materials Project", "space_group": "I4/mmm", "cell": {"a": 5.564, "c": 18.267}, "sites": [["Rb", "4c", 0, 0.5, 0], ["Rb", "4e", 0, 0, 0.1477], ["O", "2a", 0, 0, 0], ["I", "4e", 0, 0, 0.3552]]}}, "values": {"formation_energy_eV_per_atom": -1.497, "energy_above_hull_meV_per_atom": 0, "cohesive_energy_eV_per_atom": 2.79, "band_gap_eV": 1.2, "gap_is_direct": true, "least_direct_gap_eV": 1.2, "density_g_per_cm3": 3.73, "volume_Å3_per_atom": 38.86, "magnetic_order": "none", "formation_energy_with_spin_orbit_eV_per_atom": -1.489, "band_gap_with_spin_orbit_eV": 1.2, "least_direct_gap_with_spin_orbit_eV": 1.2, "dimensions_of_bonding": 3, "is_polar": false, "nearest_neighbours_Å": {"Rb–O": 2.68, "Rb–I": 3.72}, "neighbours": {"Rb1": "2 O at 2.74 Å (180° apart) and 4 I at 3.80 Å [RbO₂I₄ octahedron]", "Rb2": "1 O at 2.68 Å, 5 I (1 at 3.72 and 4 at 3.88 Å) and 4 Rb at 3.84 Å [RbOI₅ octahedron]", "O": "6 Rb (2 at 2.68 and 4 at 2.74 Å)", "I": "9 Rb (1 at 3.72, 4 at 3.80 and 4 at 3.88 Å)"}, "lowest_mixture_of_other_formulas": [{"formula": "Rb6OI4", "space_group": "R-3c", "share_of_atoms": 0.524, "formation_energy_eV_per_atom": -1.578, "structure_is_by_analogy": true}, {"formula": "Rb3OI", "space_group": "P6_3/mmc", "share_of_atoms": 0.476, "formation_energy_eV_per_atom": -1.397}], "energy_above_that_mixture_meV_per_atom": -5}, "notes_on_the_results": {"notes": ["No moments survive from a start with parallel spins.", "The band gap is direct, at Γ."], "on_the_method": {"known_error": "On compounds with a large volume per atom in our tests, it missed measured formation enthalpies by 0.06 eV per atom and volumes by 1.7% on average. Its competing phases and elements may have used any of our builds. Put on one zero, their energies agreed within 0.13 meV per atom in nine of ten, but about one magnetic run in fifty ended in another state."}}, "run_times": {"relaxation_and_ground_state": ["The learned potential PET-MAD, first guess at the structure, which DFT may not use (7 atoms): 20 s on 4 vCPUs (Intel Xeon).", "r²SCAN+rVV10 single point, 2 runs (7 atoms, 32 k-points): 9 s and 13 s (spin-polarised) on 4 vCPUs (Intel Xeon).", "r²SCAN+rVV10 relaxation, 2 runs (7 atoms): 6 s (32 k-points, 5 steps) and 19 s (147 k-points, 3 steps) on 4 vCPUs.", "r²SCAN+rVV10 single point with band energies, 4 runs (7 atoms, 36 k-points): from 4 s (bands at 4 k-points) to 15 s (bands at 49 k-points) on 4 vCPUs, summing to 37 s.", "r²SCAN+rVV10+SOC single point with band energies (7 atoms, 32 k-points, bands at 8 k-points): 3 s on one H100 GPU.", "Together these used 6.9 vCPU-minutes and 3 s of an H100."]}}